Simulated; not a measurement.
{"formula": "MgV2Ga4", "space_group": "I4/mmm", "property": "electric field gradients and quadrupole couplings", "method": {"name": "r²SCAN", "program": "dft", "known_error": "In our tests on 74 crystals, none a known magnet or with a U, 83 quadrupole couplings lay typically 10% from the measured ones, but small ones can be far off, and in four salts with nearly degenerate d orbitals Fe's Mössbauer splittings were mostly 1.6 to 3 times too large."}, "notes": ["The gradients are for atoms at rest. Vzz is the tensor's principal value of largest size. A coupling is the size of eQVzz/h, for the isotope's tabulated quadrupole moment Q (Stone, IAEA, INDC(NDS)-0833, 2021).", "The gradients are those of the magnetic state, whose order, uneven filling of the orbitals or slight distortion can give a site a gradient or an asymmetry that the structure's symmetry forbids. Where it makes a site's atoms differ, the largest is given. An NQR line leaves out the hyperfine field of that order, which would split it.", "The remaining notes are on the crystal's structure and ground state.", "r²SCAN can give a metal moments that are too large, or that the real one lacks, and can choose the wrong order."], "caution": "Some of these results are doubtful; see the notes after them.", "structure": {"cell": {"a": 6.473, "c": 5.301}, "sites": [["Mg", "2a", 0, 0, 0], ["V", "4d", 0, 0.5, 0.25], ["Ga", "8h", 0.2972, 0.2972, 0]], "relaxed_in": "r²SCAN", "starting_structure": "a calculated one, made by putting other elements into a structure from the Materials Project or the Crystallography Open Database and relaxing it with the learned potential PET-OMat"}, "values": {"sites": {"Mg": {"Vzz_1e21_V_per_m2": 1.14, "asymmetry": 0.0, "isotope": "25Mg", "quadrupole_coupling_size_MHz": 5.47, "highest_NQR_line_MHz": 1.64}, "V": {"Vzz_1e21_V_per_m2": -4.59, "asymmetry": 0.0, "isotope": "51V", "quadrupole_coupling_size_MHz": 5.77, "highest_NQR_line_MHz": 1.24}, "Ga": {"Vzz_1e21_V_per_m2": -9.07, "asymmetry": 0.48, "Vzz_axis": "at right angles to c", "isotope": "69Ga", "quadrupole_coupling_size_MHz": 37.5, "highest_NQR_line_MHz": 19.4}}}, "ground_state": {"method": "r²SCAN", "program": "dft", "energy_above_hull_meV_per_atom": 0, "magnetic_order": "antiferromagnetic"}, "notes_on_the_results": {"notes": ["By Löwdin's projections, Ga's p orbital along the axis of Vzz holds 0.94 electrons, and the two across it 0.81 each on average. These counts move charge from anions to cations, so they compare only between sites with like neighbours, and to about 0.03 electron. In our tests an imbalance of under 0.2 electron followed the gradient poorly.", "At Mg and V, a coarser mesh of k-points may change the gradient by up to a quarter, or by 0.04 × 10²¹ V/m² where it is small."]}, "run_times": {"this_property": ["r²SCAN single point with electric field gradients, 2 runs (14 atoms, spin-polarised): 16 s (384 k-points) and 23 s (784 k-points) on 16 vCPUs (AMD EPYC).", "r²SCAN single point (14 atoms, 384 k-points, spin-polarised): 22 s on 16 vCPUs (AMD EPYC).", "Together these used 16 vCPU-minutes."]}}